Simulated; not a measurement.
{"formula": "Ti8MoBi2", "space_group": "C2/m", "property": "magnetic moments under pressure", "method": {"name": "r²SCAN, from cells of slightly less and more volume with the shape and atoms relaxed, at 0 K", "program": "dft", "known_error": "In our tests of r²SCAN on three strongly magnetic metals, the net moment's fall with pressure was within 12% of the measured one in two of them, but three times too small in YFe₂, and in 29 crystals whose d ln m/d ln V was 1 or more, another meta-GGA found no magnetic order in half, and typically differed by a factor of two in the rest."}, "notes": ["The values leave out spin–orbit coupling.", "The remaining notes are on the crystal's structure and ground state.", "r²SCAN can give a metal moments that are too large, or that the real one lacks, and can choose the wrong order."], "values": {"log_moment_slope_with_log_volume": 3.23, "hydrostatic_bulk_modulus_GPa": 96.8}, "structure": {"cell": {"a": 14.575, "b": 4.77, "c": 6.293, "beta": 110.36}, "sites": [["Ti", "4i", 0.0988, 0, 0.4127], ["Ti", "4i", 0.1442, 0, 0.893], ["Ti", "4i", 0.3344, 0, 0.8327], ["Ti", "4i", 0.4954, 0, 0.2462], ["Mo", "2a", 0, 0, 0], ["Bi", "4i", 0.3086, 0, 0.3295]], "relaxed_in": "r²SCAN", "starting_structure": "a calculated one from the Alexandria database"}, "ground_state": {"method": "r²SCAN", "program": "dft", "energy_above_hull_meV_per_atom": 81, "magnetic_order": "antiferromagnetic"}, "notes_on_the_results": {"notes": ["With 2% less and more volume (steps of 0.02 in ln V), and the shape and atoms relaxed, in the same magnetic order, the pressure changes by +2.03 and −1.84 GPa, which is a bulk modulus of 96.8 GPa. Each 1% of volume changes a by 0.47%, b by 0.22% and c by 0.33%, and the angles too.", "The integral of the spin density's size, which is 0.57 μB per atom, changes by −6.60% when squeezed and by +6.30% when stretched, so d ln m/d ln V is 3.23."]}, "run_times": {"this_property": ["r²SCAN relaxation in a fixed cell, 9 runs (22 atoms, 240 k-points, spin-polarised): from 1.8 min (2 steps) to 6.5 min (6 steps) on 16 vCPUs (Intel Xeon), summing to 37 min."]}}